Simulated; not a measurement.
{"formula": "MnCo2Ga4", "space_group": "P4/mmm", "property": "dilute substitutional solute", "of": {"solute": "Ba"}, "method": {"name": "r²SCAN supercell, relaxed in a fixed cell and corrected for its strain", "program": "dft", "known_error": "In pure non-magnetic metals, plain r²SCAN missed 22 measured heats of solution by 0.13 eV on average and up to 0.5, 32 changes of volume by 0.6 Å³ and up to 3.8, with transition metals' the worst, and 18 bindings with a vacancy by 0.07 eV and up to 0.2, and all three heats at saturation were 0.3 to 0.7 eV too high; no compound was checked; no magnet was checked in this functional."}, "notes": ["One atom of Ba took the place of one of Co or Mn or Ga in an antiferromagnetic supercell of 56 atoms that repeats every 10.0 Å, and the atoms were relaxed in the fixed cell. Each of four unlike sites was calculated.", "An element's sites are numbered in the order in which the structure lists them.", "The remaining notes are on the crystal's structure and ground state.", "r²SCAN puts the magnetic metals Cr, Fe and Co too low in energy beside many of their compounds, so one that has been made can seem unstable, most of all where that element is among its competing phases.", "r²SCAN can give a metal moments that are too large, or that the real one lacks, and can choose the wrong order."], "caution": "The crystal's structure or ground state is in some doubt; see the notes after the results.", "values": {"heat_of_solution_from_its_element_eV": null, "heat_of_solution_at_saturation_eV": null, "change_of_volume_Å3_per_solute_atom": null}, "structure": {"cell": {"a": 4.041, "c": 5.855}, "sites": [["Mn", "1a", 0, 0, 0], ["Co", "1b", 0, 0, 0.5], ["Co", "1c", 0.5, 0.5, 0], ["Ga", "4i", 0, 0.5, 0.2703]], "relaxed_in": "r²SCAN", "starting_structure": "a calculated one from the Alexandria database"}, "ground_state": {"method": "r²SCAN", "program": "dft", "energy_above_hull_meV_per_atom": 31, "magnetic_order": "antiferromagnetic", "kind_of_order_is_decided_in_this_method": false}, "notes_on_the_results": {"notes": ["With the Ba on Co2, a check fails. One Mn lies 6.4 Å away, about as far as the supercell reaches, yet its bond to one Co, which is 4.1 Å from the defect, goes from 2.93 to 3.20 Å. So the distortion may be that of the defect and its copies together, and a lone one's may differ. It changes the moments of atoms over 5.6 Å away by up to 2.1 μB, so the supercell has left the crystal's magnetic state. So the numbers below are only as calculated, and none counts as a value.", "Its heat of solution on Co2 is 2.05 eV, counted from bcc Ba (space group Im-3m). By these energies the host lies above a mixture of other phases, and so can't grow in equilibrium. The conditions that those would set stand in for its growth, with a chemical potential, counted from the element at 0 K, of −0.31 eV for Co. The heat would be 3.72 eV on Mn, 3.81 eV on Ga and 5.04 eV on Co1. At saturation the heat on Co2 is 4.09 eV, with chemical potentials, counted from the elements at 0 K, of −2.05 eV for Ba and −0.31 eV for Co, in equilibrium with solid CoGa₂ (structure by analogy), solid MnGa from the Materials Project, solid Mn₂CoGa from our own calculations and solid BaCo₂Ga₉ from Alexandria. That heat depends on how stable solid CoGa₂, solid Mn₂CoGa and solid BaCo₂Ga₉ really are, for which only a predicted structure was used. The higher the heat at saturation, the less dissolves. The host lies 31 meV per atom above its competing phases of other formulas, and is taken as level with them for the chemical potentials, which is a convention: setting them by the host and some of those phases could move a heat by many times that much.", "With the Ba on Co2, relaxing moves the nearest atoms: 8 Ga by 0.47 Å outwards; 4 Mn by 0.26 Å outwards on average. The Ba stays on the site, and as nearest neighbours has 4 Mn at 3.04 to 3.20 Å and 8 Ga at 3.04 Å. By the cell's stress and the host's bulk modulus, each atom of Ba would swell the crystal by 36.7 Å³, or 269% of a mean atom's volume. For the fixed cell's strain, 0.39 eV has been taken off its energy there. For a large misfit, larger cells changed the heats by up to 0.2 eV in our three tests, and may change them by more. The Ba itself has next to no moment. The cell has a net moment of 1.06 μB.", "On Ga the Ba would change the volume by +25.0 Å³, ends 0.92 Å off the site, and has 3 Co at 2.51 to 2.68 Å, 3 Ga at 2.89 to 2.95 Å and 2 Mn at 2.90 to 2.94 Å.", "With the Ba on Mn, a check fails. One Co lies 6.3 Å away, about as far as the supercell reaches, yet its bond to one Mn, which is 4.0 Å from the defect, goes from 2.81 to 3.22 Å. So the distortion may be that of the defect and its copies together, and a lone one's may differ. It changes the moments of atoms over 5.6 Å away by up to 0.5 μB, so the supercell has left the crystal's magnetic state. With the Ba on Co1, a check fails. One Mn lies 6.3 Å away, about as far as the supercell reaches, yet its bond to one Co, which is 4.1 Å from the defect, goes from 2.81 to 3.11 Å. So the distortion may be that of the defect and its copies together, and a lone one's may differ. That bears only on a much dearer site's figure.", "No site between the atoms was calculated. Each cell was relaxed again after the Ba had been pushed 0.3 Å off its place, so that no symmetry could hold it. That lowered the cell's energy by 1.70 eV for the lone Ba on Mn, 0.28 eV for the lone Ba on Ga and 1.49 eV for the lone Ba on Co1, and the results above are for those forms. A lower form may still have been missed. Zero-point motion and the entropy of vibrations are left out.", "The remaining notes are on the crystal's structure and ground state.", "The magnetic order is undecided, since the lowest states are too close to rank with confidence.", "In its magnetic order, a distortion strains the crystal by up to 1.6%, which is averaged out in the structure that is given."]}, "run_times": {"this_property": ["Choice of a supercell: 1 s on 16 vCPUs (AMD EPYC).", "r²SCAN single point, 10 runs (spin-polarised): from 36 s (14 atoms, 768 k-points) to 23 min (56 atoms, 192 k-points) on 16 vCPUs (Intel Xeon), summing to 1.8 h.", "r²SCAN relaxation in a fixed cell, 15 runs (56 atoms, 3×3×3 k-mesh, spin-polarised): from 85 s (5 steps) to 19 min (23 steps) on 16 vCPUs (Intel Xeon), summing to 88 min.", "Together these used 52 vCPU-hours.", "Its runs, timed or not, include those on the perfect crystal, but not any shared ones behind its elements' energies and its competing phases."]}}